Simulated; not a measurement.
{"material": "amorphous SiO₂/largely crystalline HfO₂ with an oxide layer of 50% La and 50% Nb, at 10.9×10¹⁴ cations/cm²", "family": "thinner and thicker dipole layers between amorphous silica and largely crystalline hafnia", "design": {"dopant": "La", "codopant": "Nb", "share": 50, "cations": 12}, "added_cations_1e14_per_cm2": {"La": 5.44, "Nb": 5.44}, "method": "Learned potentials made this structure. NEP89 quenched the two films, and PET-MAD relaxed them, and then, with every mass set to 25 u, melted the middle of the stack at 5000 K, held it at 3200 K for 4.5 ps, cooled it to 1400 K in 9 ps and then to 100 K, and relaxed it. r²SCAN at 500 eV (PAW, Γ point, dipole correction) then relaxed it for up to 12 steps, towards 0.12 eV/Å. Atoms tagged 0 stayed where the potentials put them, and those tagged 2 moved as one body. The undoped stacks' and crystalline oxides' values were calculated beforehand in the DFT code, with the same PAW files. A threshold shift is the vacuum step of a blank, which is the same stack with a layer of HfO₂, less this stack's. The blank's layer has as many cations as this one. What HSE06 adds to the blank is taken from a blank with eight. No cell was tested for whether bonds still join the silica to the hafnia.", "check_against_measurements": "At this dose the method failed its check. With La, Al and Y, mean shifts from the blank were 0.37 V off, where predicting no shift gives 0.29, though the three came out in the measured order. From the stack with no layer, which wasn't the check's zero, they were 0.20 V off. The measured values were interpolated or scaled from other doses, and the other elements and quantities are unchecked at this one. Measured with La alone, in other stacks: −55 mV for each 10¹⁴/cm² (Suarez-Segovia et al., IEEE Electron Device Letters), and −0.35 V from a cap of unknown dose (Sato et al., VLSI Symposium 2008). No measured shift was compared for Nb.", "limits": "There is no silicon channel, gate metal or fixed charge, and the layer was put at the interface by hand. The potentials have no explicit long-range electrostatics. PET-MAD's energies favour large dipoles more than r²SCAN's do, so it probably exaggerates differences between layers. The slab's free faces can set its gap. The melt's height is fixed by an assumed volume for each oxide, which the added thickness mostly repeats.", "note": "This is one small glass. Its step scatters from glass to glass by 0.6 to 1.2 V, depending on the layer, so only the mean of many is a prediction. A state's shares are as the DFT code divides it among the atoms, and another division would give other shares.", "zero_of_the_shifts": "The blank only adds HfO₂ to HfO₂, which should shift nothing, yet its vacuum step lies 0.41 ± 0.05 V from that of the stack with no layer, for an unknown cause. So the zero of these shifts is unsure by about that much, and those from the blank were mostly more negative than the measured ones.", "threshold_shift_of_all_cells_V": {"mean": -0.447, "standard_error": 0.075, "cells": 128, "mean_from_the_stack_with_no_layer": -0.037}, "r2SCAN": {"vacuum_step_hafnia_less_silica_eV": -0.456, "slab_gap_eV": 3.339, "highest_filled_state_shares": {"O": 0.95, "Si": 0.0, "Hf": 0.04, "Nb": 0.0, "La": 0.01}, "lowest_empty_state_shares": {"O": 0.36, "Si": 0.0, "Hf": 0.02, "Nb": 0.59, "La": 0.02}, "threshold_shift_V": -1.094, "largest_force_left_eV_per_angstrom": 0.079, "dopants": {"La": {"effective_coordination_number": 5.74, "oxygen_bond_angstrom": 2.414, "share_of_its_oxygens_on_Si": 0.21, "share_of_its_oxygens_on_Hf": 0.54}, "Nb": {"effective_coordination_number": 4.69, "oxygen_bond_angstrom": 1.935, "share_of_its_oxygens_on_Si": 0.08, "share_of_its_oxygens_on_Hf": 0.44}}, "Si_O_Si_bridges": 44, "oxygens_on_one_Si": 8, "O_O_bonds": 0}, "structure_from_the_learned_potentials": {"cell_angstrom": [10.5, 10.5, 31.0], "elements": "O Si Si O O O Si O O O O Si O Si Si O Si Si O O O Si Si O O O O O O O O O Si O O O Si Si O O O Si O O O O Si O Si O Si O O O O Si O O Si Si O O Si Si O O Si O Si O O O Hf O O Hf O O Hf O O O Hf Hf Hf O O Hf O O Hf O O Hf O O O Hf O O O O O O Hf Hf O O O O O O O O O O O Hf Hf O O O O O O Hf Hf O O Hf O O Hf Hf Hf O O O O Hf O Hf Hf Hf O O Nb Nb O La O La La O O La O O O Nb O O O O O O O Nb Nb O Nb La O O La O O O O O", "tags": "110111100111101011111011101101111001010000000011000001100111110010010000122122112221122122111222111111122111211212221221112122122211222221111221111111111111111111111111111111111111", "positions_angstrom": [[1.595, 2.579, 9.434], [2.069, 8.222, 9.187], [0.545, 3.571, 8.75], [0.788, 2.482, 11.923], [10.411, 4.515, 9.974], [0.644, 9.014, 12.763], [4.882, 2.501, 11.501], [4.433, 6.752, 5.163], [5.133, 9.379, 5.659], [4.907, 7.643, 16.1], [4.863, 5.489, 9.406], [9.528, 5.683, 10.722], [7.296, 6.971, 15.142], [8.955, 9.348, 6.8], [2.186, 8.801, 13.32], [5.259, 4.156, 5.219], [10.422, 8.376, 11.435], [5.686, 6.98, 14.8], [0.213, 8.962, 22.049], [5.316, 1.982, 9.978], [8.381, 5.098, 11.712], [8.358, 6.497, 8.053], [3.593, 9.951, 10.818], [8.438, 2.587, 11.701], [3.36, 3.2, 11.409], [4.256, 7.725, 7.601], [8.899, 6.592, 9.548], [9.148, 9.12, 10.708], [6.817, 6.023, 7.977], [9.688, 0.872, 13.19], [1.054, 8.511, 10.342], [5.468, 7.832, 13.474], [5.853, 0.534, 9.402], [9.848, 2.943, 7.776], [9.446, 10.3, 8.014], [3.296, 9.039, 12.122], [4.066, 5.213, 5.597], [2.085, 2.263, 10.944], [5.896, 3.523, 7.63], [5.955, 1.586, 5.704], [10.474, 4.151, 5.486], [6.244, 3.152, 6.084], [1.408, 8.662, 7.837], [2.59, 8.597, 5.596], [10.284, 9.016, 5.874], [8.441, 7.936, 7.374], [7.472, 3.823, 11.302], [9.911, 0.982, 10.388], [6.064, 0.06, 6.318], [7.864, 3.404, 5.897], [1.165, 8.214, 6.304], [2.559, 4.74, 5.15], [1.379, 4.453, 7.653], [7.449, 0.346, 9.572], [2.646, 0.754, 10.941], [1.242, 4.994, 6.101], [0.971, 6.608, 6.133], [2.534, 6.666, 9.221], [9.816, 1.744, 11.829], [9.0, 10.381, 9.617], [5.206, 10.072, 10.576], [7.201, 4.072, 9.719], [9.262, 3.897, 6.561], [3.867, 6.323, 8.39], [3.267, 9.23, 9.438], [5.434, 0.229, 7.817], [4.122, 8.143, 6.002], [10.254, 6.773, 11.69], [6.134, 4.733, 8.691], [9.126, 5.378, 7.203], [7.634, 10.082, 6.16], [3.843, 5.244, 7.196], [0.166, 2.276, 20.481], [5.482, 7.652, 24.034], [5.481, 10.376, 23.84], [7.217, 2.252, 20.54], [8.981, 7.652, 24.032], [7.233, 5.166, 25.795], [2.764, 1.242, 15.443], [2.702, 1.078, 17.453], [8.984, 10.375, 23.841], [0.231, 2.725, 25.845], [8.981, 3.873, 25.422], [8.958, 4.888, 21.731], [3.798, 7.482, 20.452], [3.73, 5.166, 25.795], [8.98, 2.401, 24.032], [7.247, 7.514, 20.427], [3.731, 7.974, 25.847], [7.231, 2.724, 25.85], [8.985, 10.085, 21.812], [0.203, 3.74, 21.978], [7.496, 8.296, 18.323], [8.983, 9.122, 25.424], [0.232, 7.974, 25.847], [0.232, 10.417, 25.797], [1.774, 3.469, 20.002], [1.992, 4.74, 21.73], [3.399, 6.753, 18.483], [9.417, 10.316, 17.644], [7.229, 6.275, 22.136], [2.001, 8.494, 20.336], [9.047, 8.826, 20.124], [0.23, 5.167, 25.795], [1.982, 3.872, 25.422], [0.198, 7.533, 20.606], [3.749, 8.936, 21.999], [3.679, 0.927, 22.019], [7.231, 10.415, 25.797], [5.818, 0.746, 20.119], [4.806, 1.158, 15.612], [8.983, 5.126, 23.838], [6.62, 10.364, 17.206], [1.982, 10.375, 23.84], [5.482, 5.126, 23.839], [5.482, 2.401, 24.034], [8.841, 0.835, 20.207], [5.482, 3.873, 25.422], [7.231, 6.537, 24.321], [3.753, 3.746, 21.698], [7.241, 3.733, 22.013], [0.219, 6.289, 22.2], [1.982, 2.4, 24.032], [5.614, 6.139, 20.063], [3.732, 2.725, 25.848], [3.731, 1.286, 24.323], [5.504, 4.805, 21.635], [7.232, 7.974, 25.849], [1.981, 5.126, 23.839], [1.982, 9.122, 25.423], [8.945, 3.462, 20.134], [7.25, 8.953, 21.902], [0.231, 6.536, 24.321], [5.482, 9.122, 25.424], [0.23, 1.286, 24.322], [1.981, 7.652, 24.03], [3.731, 10.416, 25.798], [1.219, 9.132, 17.961], [1.576, 0.656, 19.942], [2.028, 10.052, 21.727], [0.013, 2.045, 18.433], [7.231, 1.286, 24.323], [3.731, 6.537, 24.321], [5.456, 10.075, 21.729], [3.717, 6.237, 22.064], [2.426, 2.932, 14.681], [9.315, 0.485, 15.043], [6.617, 1.593, 16.321], [2.51, 5.609, 16.405], [5.474, 10.065, 13.772], [2.716, 9.914, 14.432], [8.895, 3.739, 17.675], [3.801, 2.154, 19.782], [5.444, 8.628, 20.183], [2.304, 7.371, 14.042], [5.342, 5.407, 17.497], [7.713, 5.818, 17.529], [8.699, 1.992, 16.068], [0.21, 1.016, 22.146], [2.144, 5.059, 18.336], [5.992, 3.633, 11.944], [8.847, 9.287, 15.32], [0.455, 4.733, 17.823], [3.593, 3.887, 18.131], [5.094, 5.45, 14.809], [0.68, 0.671, 15.854], [6.375, 3.402, 16.629], [0.967, 0.437, 17.946], [7.934, 10.288, 18.611], [7.252, 1.011, 22.232], [8.304, 7.437, 16.707], [2.558, 7.907, 16.47], [1.684, 5.982, 20.113], [4.804, 1.351, 12.587], [2.989, 5.003, 14.179], [10.032, 7.164, 16.646], [9.0, 6.27, 20.224], [7.25, 0.814, 14.618], [5.745, 3.505, 19.975], [7.464, 1.796, 18.358]]}, "structure_after_r2SCAN": {"cell_angstrom": [10.5, 10.5, 31.0], "elements": "O Si Si O O O Si O O O O Si O Si Si O Si Si O O O Si Si O O O O O O O O O Si O O O Si Si O O O Si O O O O Si O Si O Si O O O O Si O O Si Si O O Si Si O O Si O Si O O O Hf O O Hf O O Hf O O O Hf Hf Hf O O Hf O O Hf O O Hf O O O Hf O O O O O O Hf Hf O O O O O O O O O O O Hf Hf O O O O O O Hf Hf O O Hf O O Hf Hf Hf O O O O Hf O Hf Hf Hf O O Nb Nb O La O La La O O La O O O Nb O O O O O O O Nb Nb O Nb La O O La O O O O O", "tags": "110111100111101011111011101101111001010000000011000001100111110010010000122122112221122122111222111111122111211212221221112122122211222221111221111111111111111111111111111111111111", "positions_angstrom": [[1.622, 2.596, 9.415], [2.071, 8.233, 9.188], [0.545, 3.571, 8.75], [0.797, 2.503, 11.884], [10.412, 4.52, 9.97], [0.654, 9.023, 12.734], [4.897, 2.462, 11.496], [4.433, 6.752, 5.163], [5.133, 9.379, 5.659], [4.996, 7.586, 15.922], [4.86, 5.485, 9.401], [9.519, 5.684, 10.721], [7.376, 6.924, 14.922], [8.955, 9.348, 6.8], [2.196, 8.77, 13.261], [5.259, 4.156, 5.219], [10.413, 8.38, 11.427], [5.757, 6.875, 14.631], [0.057, 8.861, 21.924], [5.322, 1.973, 9.96], [8.373, 5.096, 11.709], [8.358, 6.497, 8.053], [3.603, 9.965, 10.796], [8.458, 2.585, 11.653], [3.386, 3.186, 11.389], [4.256, 7.725, 7.601], [8.896, 6.594, 9.545], [9.141, 9.143, 10.711], [6.817, 6.023, 7.977], [9.71, 0.838, 13.102], [1.029, 8.5, 10.317], [5.481, 7.708, 13.297], [5.862, 0.531, 9.395], [9.848, 2.943, 7.776], [9.446, 10.3, 8.014], [3.3, 9.016, 12.063], [4.066, 5.213, 5.597], [2.102, 2.267, 10.928], [5.896, 3.523, 7.63], [5.955, 1.586, 5.704], [10.474, 4.151, 5.486], [6.244, 3.152, 6.084], [1.408, 8.662, 7.837], [2.59, 8.597, 5.596], [10.284, 9.016, 5.874], [8.441, 7.936, 7.374], [7.476, 3.814, 11.293], [9.934, 1.002, 10.333], [6.064, 0.06, 6.318], [7.864, 3.404, 5.897], [1.165, 8.214, 6.304], [2.559, 4.74, 5.15], [1.379, 4.453, 7.653], [7.456, 0.348, 9.561], [2.628, 0.748, 10.922], [1.242, 4.994, 6.101], [0.971, 6.608, 6.133], [2.541, 6.677, 9.224], [9.837, 1.748, 11.782], [9.008, 10.39, 9.611], [5.217, 10.044, 10.537], [7.201, 4.075, 9.713], [9.262, 3.897, 6.561], [3.867, 6.323, 8.39], [3.255, 9.258, 9.412], [5.434, 0.229, 7.817], [4.122, 8.143, 6.002], [10.246, 6.778, 11.676], [6.134, 4.733, 8.691], [9.126, 5.378, 7.203], [7.634, 10.082, 6.16], [3.843, 5.244, 7.196], [0.025, 2.191, 20.35], [5.318, 7.547, 23.89], [5.317, 10.271, 23.697], [7.061, 2.164, 20.395], [8.818, 7.547, 23.889], [7.07, 5.061, 25.652], [2.767, 1.203, 15.346], [2.649, 1.175, 17.361], [8.82, 10.27, 23.697], [0.067, 2.62, 25.702], [8.818, 3.768, 25.278], [8.797, 4.795, 21.591], [3.663, 7.42, 20.32], [3.567, 5.062, 25.652], [8.816, 2.296, 23.889], [7.084, 7.429, 20.28], [3.567, 7.87, 25.704], [7.067, 2.619, 25.707], [8.845, 10.0, 21.68], [0.043, 3.645, 21.844], [7.418, 8.179, 18.199], [8.819, 9.017, 25.28], [0.068, 7.869, 25.703], [0.068, 10.312, 25.654], [1.601, 3.417, 19.851], [1.817, 4.676, 21.572], [3.276, 6.696, 18.36], [9.417, 10.196, 17.476], [7.065, 6.179, 21.989], [1.843, 8.412, 20.203], [8.934, 8.78, 19.961], [0.067, 5.062, 25.652], [1.818, 3.767, 25.278], [0.047, 7.45, 20.473], [3.607, 8.853, 21.855], [3.512, 0.837, 21.906], [7.068, 10.31, 25.654], [5.612, 0.716, 20.011], [4.8, 1.02, 15.539], [8.819, 5.021, 23.694], [6.672, 10.208, 17.019], [1.818, 10.27, 23.697], [5.318, 5.021, 23.696], [5.318, 2.296, 23.891], [8.714, 0.756, 20.077], [5.318, 3.768, 25.279], [7.067, 6.432, 24.178], [3.593, 3.682, 21.55], [7.091, 3.632, 21.882], [0.081, 6.187, 22.052], [1.818, 2.296, 23.889], [5.462, 6.084, 19.93], [3.568, 2.62, 25.705], [3.567, 1.181, 24.18], [5.358, 4.719, 21.49], [7.068, 7.869, 25.706], [1.817, 5.021, 23.695], [1.818, 9.017, 25.279], [8.798, 3.384, 19.995], [7.11, 8.864, 21.734], [0.067, 6.431, 24.178], [5.319, 9.018, 25.28], [0.066, 1.181, 24.179], [1.817, 7.548, 23.887], [3.568, 10.311, 25.655], [1.295, 9.146, 17.749], [1.467, 0.6, 19.819], [1.876, 9.962, 21.594], [-0.133, 1.946, 18.312], [7.067, 1.182, 24.18], [3.567, 6.432, 24.178], [5.306, 10.003, 21.584], [3.532, 6.157, 21.908], [2.525, 2.863, 14.504], [9.299, 0.408, 14.936], [6.608, 1.488, 16.219], [2.593, 5.549, 16.25], [5.491, 9.923, 13.705], [2.735, 9.847, 14.383], [8.802, 3.688, 17.551], [3.647, 2.093, 19.694], [5.294, 8.576, 20.023], [2.305, 7.321, 13.927], [5.232, 5.298, 17.342], [7.594, 5.734, 17.32], [8.65, 1.921, 15.964], [0.057, 0.916, 22.005], [2.025, 4.984, 18.172], [6.005, 3.592, 11.939], [8.921, 9.186, 15.173], [0.454, 4.52, 17.449], [3.49, 3.85, 18.055], [5.163, 5.354, 14.684], [0.681, 0.68, 15.72], [6.3, 3.278, 16.559], [0.941, 0.433, 17.793], [7.949, 10.157, 18.469], [7.104, 0.915, 22.084], [8.262, 7.362, 16.578], [2.646, 7.873, 16.36], [1.471, 5.899, 19.917], [4.801, 1.273, 12.53], [3.022, 4.97, 14.032], [9.979, 7.064, 16.678], [8.843, 6.196, 20.093], [7.264, 0.683, 14.496], [5.624, 3.453, 19.829], [7.37, 1.642, 18.231]]}, "run_times": ["melt and quench of 2 cells with the learned potential PET-MAD, 64 runs (180 atoms): 2,250 to 5,180 s each on 4 vCPUs (AMD EPYC, Intel Xeon).", "r²SCAN relaxation, 128 runs (180 atoms): 137 to 967 s each on 16 vCPUs (AMD EPYC, Intel Xeon).", "HSE06 single point, 4 runs (180 atoms): 591 to 1,078 s each on 16 vCPUs (AMD EPYC, Intel Xeon)."]}